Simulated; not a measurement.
{"formula": "Ag4ZnGa5", "space_group": "C2/m", "property": "plasma frequency and Fermi velocity", "method": {"name": "r²SCAN", "program": "The DFT code and BoltzTraP2 26.3.1", "known_error": "In our tests on 28 metals, its plasma frequencies missed the measured ones by 13% in the median and were mostly too high, most of all in the magnets Fe and FeSn, at 1.7 and 2.6 times the measured."}, "notes": ["BoltzTraP2 interpolated the bands from 6641 irreducible k-points. The sums over the Fermi surface are at 300 K, without spin–orbit coupling. The plasma frequency is Drude's, unscreened. All electrons are taken to have one mean free path λ, which isn't calculated. Correlations that make electrons heavier are left out."], "values": {"plasma_frequency_eV": 6.71, "rms_fermi_velocity_1e5_m_per_s": 10.4, "resistivity_times_mean_free_path_1e-16_ohm_m2": 11.9, "lowest_plasma_frequency_eV": 5.93, "highest_plasma_frequency_eV": 7.34, "resistivity_times_mean_free_path_along_best_axis_1e-16_ohm_m2": 10.3, "resistivity_times_mean_free_path_along_worst_axis_1e-16_ohm_m2": 14.1}, "structure": {"cell": {"a": 12.484, "b": 3.325, "c": 8.511, "beta": 89.5}, "sites": [["Ag", "4i", 0.1703, 0, 0.2479], ["Ag", "4i", 0.4702, 0, 0.2473], ["Zn", "2a", 0, 0, 0], ["Ga", "2c", 0, 0, 0.5], ["Ga", "4i", 0.3302, 0, 0.4884], ["Ga", "4i", 0.3321, 0, 0.0128]], "relaxed_in": "r²SCAN", "starting_structure": "a calculated one from the Alexandria database"}, "ground_state": {"method": "r²SCAN", "program": "dft", "energy_above_hull_meV_per_atom": 94, "magnetic_order": "none"}, "notes_on_the_results": {"notes": ["The plasma frequency is 7.34 eV along b, 6.80 at 13° from the normal to the bc plane and 5.93 at 13° from c, with a root mean square of 6.71. On their own k-mesh, these sums have 0.28 states per eV and atom at the Fermi level.", "The resistivity times λ is 10.3 × 10⁻¹⁶ Ω m² along b, 11.9 at 16° from the normal to the bc plane and 14.1 at 16° from c, with a harmonic mean of 11.9."]}, "run_times": {"this_property": ["r²SCAN single point with band energies, 15 runs (10 atoms, 288 k-points): from 13 s (bands at 124 k-points) to 35 s (bands at 1,180 k-points) on 16 vCPUs (AMD EPYC), summing to 6.0 min.", "BoltzTraP2, band interpolation and Boltzmann transport, 4 runs (10 atoms): from 12 s (5 bands, 124 irreducible k-points) to 48 s (6 bands, 2,360 irreducible k-points) on 4 vCPUs (AMD EPYC), summing to 1.7 min.", "BoltzTraP2, band interpolation and Boltzmann transport (10 atoms, 6 bands, 6,641 irreducible k-points): 2.2 min on 32 vCPUs (AMD EPYC).", "Together these used 2.9 vCPU-hours."]}}